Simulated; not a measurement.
{"formula": "C14H16Cl2PtS2", "space_group": "P-1", "property": "refractive index and optical absorption", "method": {"name": "r²SCAN+rVV10 by independent particles, moved to HSE06's gap, without excitons, local fields, phonons or spin–orbit coupling", "program": "dft", "known_error": "In our tests on three crystals of molecules or rare-gas atoms the refractive index was 6 to 9% too high, partly because their relaxed cells are denser than the measured ones."}, "notes": ["If p, d or f levels of Pt form a band edge, spin–orbit coupling mixes them, which can brighten a weak or forbidden transition, though not one that parity forbids, and can shrink the spread between polarisations.", "If this gap lies between the filled and the empty d levels of Pt, excitations within that shell can absorb light far below it.", "The onsets rest on HSE06's gap, which is too narrow in such crystals, and leave out excitons, which lower a real edge and so take back much of that error, or reverse it. In our two tests, that gap lay 0.3 and 0.4 eV above the measured edge of absorption.", "Coordinates of k are in the reciprocal axes of the conventional cell.", "The remaining notes are on the crystal's structure and ground state.", "In a crystal of molecules, the gap in r²SCAN+rVV10 was typically 35 to 45% narrower than by G₀W₀ in our tests.", "With spin–orbit coupling a gap in r²SCAN+rVV10 is usually too narrow, so it needn't be nearer the real one than the gap without."], "caution": "Some of these results are doubtful; see the notes after them.", "structure": {"cell": {"a": 6.66, "b": 7.894, "c": 8.426, "alpha": 88.67, "beta": 72.68, "gamma": 66.17}, "sites": [["Pt", "1a", 0, 0, 0], ["C", "2i", 0.0248, 0.4196, 0.1977], ["C", "2i", 0.0348, 0.2736, 0.7111], ["C", "2i", 0.0843, 0.5696, 0.1712], ["C", "2i", 0.1519, 0.573, 0.6598], ["C", "2i", 0.2105, 0.2653, 0.5675], ["C", "2i", 0.2679, 0.4169, 0.5421], ["C", "2i", 0.3327, 0.8211, 0.2522], ["H", "2i", 0.1152, 0.2971, 0.1062], ["H", "2i", 0.1983, 0.6904, 0.6417], ["H", "2i", 0.2193, 0.5666, 0.0594], ["H", "2i", 0.3006, 0.1433, 0.4759], ["H", "2i", 0.3331, 0.7925, 0.3792], ["H", "2i", 0.4018, 0.4119, 0.4288], ["H", "2i", 0.4033, 0.9236, 0.2118], ["H", "2i", 0.4313, 0.6943, 0.1656], ["S", "2i", 0.034, 0.9233, 0.2586], ["Cl", "2i", 0.3894, 0.8358, 0.859]], "relaxed_in": "r²SCAN+rVV10", "starting_structure": "a measured one from the Crystallography Open Database"}, "values": {"refractive_index_at_long_wavelengths": 1.85, "electronic_permittivity": 3.43, "refractive_index_at_589_nm": 1.9, "refractive_index_at_589_nm_by_polarisation": {"at 34° from a": 1.78, "at 35° from b": 1.91, "at 55° from c": 2.01}, "birefringence_at_long_wavelengths": 0.206, "birefringence_at_589_nm": 0.229, "abbe_number": 25, "onset_of_direct_absorption_at_1_per_μm_eV": 4.56, "onset_above_band_gap_eV": 0.64, "onset_of_direct_absorption_at_10_per_μm_eV": 4.77, "direct_absorption_at_589_nm_per_μm": 0, "efficiency_of_an_ideal_solar_cell_0.5_μm_thick_by_direct_absorption_percent": 0.0}, "ground_state": {"method": "r²SCAN+rVV10", "program": "dft", "energy_above_hull_meV_per_atom": 126, "magnetic_order": "none"}, "notes_on_the_results": {"notes": ["Every transition is moved up by 1.14 eV, which makes the least direct gap 3.95 eV, as in HSE06. The band gap in HSE06 is 3.92 eV, and without phonons nothing is absorbed between the two.", "The transition across r²SCAN+rVV10's least direct gap, at a point near k = (0.33, 0.3, 0.28), is weak: its Kane energy 2|p|²/m is 0.02 eV, as a mean over polarisations. The first transition at that point whose mean Kane energy is 1 eV or more lies 1.08 eV higher.", "Direct absorption that is under 1 per μm, but can still matter in a thick piece, begins at the least direct gap of 3.95 eV.", "Some polarisation reaches 1 per μm at 3.99 eV, but from 4.10 to 4.50 eV none does, and only at 4.81 eV do they all. The first polarisation lies at 33° from a and the last at 38° from b, 42° apart. In between, the strongest absorption falls back to 0.00 per μm, at 4.30 eV.", "Up to 11 eV, the mean ε₂, smoothed by 0.1 eV, has peaks of 2.2 at 4.9 eV, 6.7 at 6.6 eV and 2.2 at 9.0 eV.", "Spin–orbit coupling, which is left out, narrows the least direct gap by 0.15 eV, and may move the onsets by as much.", "A weaker band lies below the main absorption, and the onset at 1 per μm may be either's."]}, "run_times": {"this_property": ["HSE06 single point with band energies (35 atoms, 36 k-points, bands at 8 k-points): 23 s on 32 vCPUs (Intel Xeon).", "r²SCAN+rVV10 single point with independent-particle optics (35 atoms, 48 k-points, 24-point k-mesh for the optics, 153 bands, k·p interpolation between the k-points): 27 s on 16 vCPUs (Intel Xeon).", "r²SCAN+rVV10 single point with independent-particle optics (35 atoms, 48 k-points, 1 k-point for the optics, 56 empty bands): 17 s on 16 vCPUs (Intel Xeon).", "Together these used 24 vCPU-minutes."]}}